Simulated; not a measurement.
{"formula": "MgMoTeO6", "space_group": "P2_12_12", "property": "phonon spectrum", "method": {"name": "harmonic phonons by finite displacements in r²SCAN+rVV10", "program": "The DFT code for the forces and phonopy 4.13 for the dynamical matrices, with our own scripts for the force constants, their interpolation and the sums", "known_error": "In our tests of r²SCAN on insulators without moments, the highest optical frequency at Γ, without any longitudinal shift, was typically 1.3% from the measured one (91 crystals) and the entropy at 298 K 1.2% (62), with nine in ten within about 6 and 4%, but one soft polar mode was 30% too low. Those tests had phonopy's usual interpolation, and not this one, which hasn't been tested against measurement. It's least sure for the softest sound waves, which it can make too stiff or too soft, and so for the displacements, above all in layers, chains or molecules."}, "notes": ["The force constants are from frozen waves at 12 distinct wavevectors, on a superlattice that is at least 10 Å across. One further wave was calculated apart, and the interpolation doesn't use it.", "The LO–TO splitting is from Born charges and ε∞ found by perturbation theory with r²SCAN.", "The optical frequencies at Γ are without the shift of the longitudinal modes.", "The sums over the modes are given whether or not the crystal survives to each temperature, and leave out anharmonicity and thermal expansion.", "An instability between the calculated wavevectors could be missed, as could a weak one to a uniform strain.", "The Debye temperature is that of a Debye spectrum with the same mean frequency, and can lie far from the usual one, which rests on the sound waves.", "Wavevectors q are in the reciprocal axes of the conventional cell.", "The values leave out spin–orbit coupling.", "The remaining notes are on the crystal's structure and ground state.", "In a wide-gap oxide of Ti, V, Nb, Ta, Mo or W, the gap in r²SCAN+rVV10 is typically 0 to 15% below the measured edge of absorption, by our tests."], "caution": "Some of these results are doubtful; see the notes after them.", "values": {"has_imaginary_modes": false, "highest_frequency_cm-1": 986, "optical_frequencies_at_gamma_cm-1": [60, 77, 97, 109, 112, 129, 141, 143, 146, 150, 162, 178, 193, 202, 205, 222, 226, 253, 260, 279, 301, 309, 309, 310, 314, 318, 325, 338, 355, 362, 370, 374, 387, 405, 415, 434, 450, 487, 507, 637, 663, 677, 682, 701, 730, 791, 792, 908, 920, 973, 979], "highest_longitudinal_frequency_at_gamma_cm-1": 986, "frequencies_at_zone_boundary_cm-1": {"q = (0, 0, 1/2)": [31, 34, 44, 58, 64, 90, 105, 110, 131, 131, 146, 149, 154, 172, 172, 182, 203, 218, 218, 227, 254, 274, 277, 290, 310, 310, 314, 316, 324, 326, 333, 354, 364, 372, 387, 390, 404, 435, 440, 449, 489, 505, 637, 664, 682, 701, 732, 752, 794, 795, 908, 920, 979, 985], "q = (0, 1/2, 0)": [70, 70, 87, 87, 96, 96, 132, 132, 144, 144, 147, 147, 182, 182, 184, 184, 208, 208, 237, 237, 253, 253, 284, 284, 305, 305, 325, 325, 345, 345, 353, 353, 367, 367, 376, 376, 433, 433, 446, 446, 492, 492, 655, 655, 710, 710, 741, 741, 782, 782, 950, 950, 972, 972], "q = (1/2, 1/2, 1/2)": [71, 71, 95, 95, 100, 100, 127, 127, 127, 127, 139, 139, 172, 172, 184, 184, 222, 222, 225, 225, 247, 247, 288, 288, 298, 298, 305, 305, 354, 354, 367, 367, 373, 373, 386, 386, 432, 432, 436, 436, 469, 469, 655, 655, 694, 694, 717, 717, 810, 810, 926, 926, 973, 973], "q = (1/2, 0, 0)": [71, 71, 85, 85, 113, 113, 120, 120, 139, 139, 145, 145, 176, 176, 193, 193, 205, 205, 254, 254, 259, 259, 271, 271, 305, 305, 312, 312, 331, 331, 350, 350, 365, 365, 387, 387, 404, 404, 447, 447, 492, 492, 661, 661, 711, 711, 740, 740, 799, 799, 936, 936, 972, 972], "q = (1/2, 1/2, 0)": [72, 72, 97, 97, 99, 99, 128, 128, 133, 133, 141, 141, 172, 172, 176, 176, 220, 220, 225, 225, 253, 253, 286, 286, 297, 297, 305, 305, 354, 354, 365, 365, 374, 374, 385, 385, 432, 432, 436, 436, 474, 474, 655, 655, 691, 691, 717, 717, 812, 812, 926, 926, 972, 972], "q = (1/2, 0, 1/2)": [76, 76, 91, 91, 106, 106, 118, 118, 139, 139, 145, 145, 180, 180, 185, 185, 213, 213, 250, 250, 257, 257, 277, 277, 303, 303, 313, 313, 332, 332, 346, 346, 363, 363, 396, 396, 398, 398, 444, 444, 493, 493, 661, 661, 714, 714, 742, 742, 794, 794, 934, 934, 973, 973], "q = (0, 1/2, 1/2)": [79, 79, 91, 91, 96, 96, 124, 124, 133, 133, 154, 154, 181, 181, 188, 188, 211, 211, 236, 236, 251, 251, 285, 285, 305, 305, 327, 327, 343, 343, 354, 354, 366, 366, 374, 374, 434, 434, 448, 448, 488, 488, 655, 655, 711, 711, 743, 743, 779, 779, 947, 947, 973, 973]}, "dispersion_cm-1": {"(ζ, 0, 0)": {"ζ = 0": [0, 0, 0, 60, 77, 97, 112, 112, 133, 141, 143, 146, 150, 164, 178, 193, 205, 215, 222, 226, 260, 279, 279, 301, 309, 310, 310, 314, 318, 336, 338, 355, 370, 374, 387, 398, 405, 415, 434, 487, 489, 507, 637, 665, 677, 701, 730, 791, 792, 793, 908, 951, 973, 979], "ζ = 1/4": [44, 51, 67, 91, 100, 103, 111, 111, 133, 136, 143, 144, 158, 180, 191, 197, 199, 212, 236, 246, 255, 268, 275, 292, 294, 305, 310, 318, 323, 345, 355, 355, 362, 366, 385, 399, 400, 401, 434, 474, 489, 501, 653, 664, 686, 714, 726, 770, 794, 800, 919, 948, 972, 976], "ζ = 1/2": [71, 71, 85, 85, 113, 113, 120, 120, 139, 139, 145, 145, 176, 176, 193, 193, 205, 205, 254, 254, 259, 259, 271, 271, 305, 305, 312, 312, 331, 331, 350, 350, 365, 365, 387, 387, 404, 404, 447, 447, 492, 492, 661, 661, 711, 711, 740, 740, 799, 799, 936, 936, 972, 972]}, "(0, ζ, 0)": {"ζ = 0": [0, 0, 0, 60, 79, 97, 109, 112, 129, 143, 146, 150, 153, 162, 180, 193, 202, 205, 222, 242, 253, 260, 301, 307, 309, 309, 310, 318, 325, 333, 345, 355, 362, 374, 387, 404, 405, 415, 450, 487, 500, 507, 644, 663, 677, 682, 730, 764, 791, 792, 920, 960, 973, 979], "ζ = 1/4*": [35, 48, 71, 88, 90, 111, 112, 122, 126, 132, 145, 156, 168, 174, 182, 194, 197, 226, 233, 246, 252, 258, 273, 291, 293, 320, 327, 331, 336, 338, 344, 352, 366, 369, 373, 396, 422, 423, 448, 468, 496, 500, 651, 655, 692, 706, 725, 759, 786, 786, 931, 959, 970, 977], "ζ = 1/2": [70, 70, 87, 87, 96, 96, 132, 132, 144, 144, 147, 147, 182, 182, 184, 184, 208, 208, 237, 237, 253, 253, 284, 284, 305, 305, 325, 325, 345, 345, 353, 353, 367, 367, 376, 376, 433, 433, 446, 446, 492, 492, 655, 655, 710, 710, 741, 741, 782, 782, 950, 950, 972, 972]}, "(0, 0, ζ)": {"ζ = 0": [0, 0, 0, 60, 77, 97, 109, 112, 129, 141, 146, 146, 150, 162, 178, 193, 202, 208, 222, 226, 253, 260, 279, 309, 309, 310, 313, 314, 318, 325, 338, 362, 370, 372, 374, 387, 407, 434, 441, 450, 487, 507, 637, 663, 682, 701, 730, 752, 791, 799, 908, 920, 979, 986], "ζ = 1/4*": [18, 22, 38, 53, 73, 93, 109, 111, 127, 136, 149, 150, 153, 160, 179, 187, 205, 208, 224, 225, 254, 267, 276, 300, 309, 310, 314, 314, 323, 325, 335, 361, 363, 371, 383, 389, 405, 434, 441, 450, 488, 506, 637, 663, 682, 701, 731, 752, 792, 798, 908, 920, 979, 985], "ζ = 1/2": [31, 34, 44, 58, 64, 90, 105, 110, 131, 131, 146, 149, 154, 172, 172, 182, 203, 218, 218, 227, 254, 274, 277, 290, 310, 310, 314, 316, 324, 326, 333, 354, 364, 372, 387, 390, 404, 435, 440, 449, 489, 505, 637, 664, 682, 701, 732, 752, 794, 795, 908, 920, 979, 985]}}, "density_of_states": {"bin_width_cm-1": 50, "percent_of_modes": [1, 8, 13, 8, 8, 9, 9, 12, 5, 5, 0, 0, 0, 5, 5, 3, 2, 0, 4, 4]}, "mean_frequency_cm-1": 378, "mean_frequency_by_element_cm-1": {"Mg": 294, "Mo": 285, "Te": 184, "O": 440}, "debye_temperature_of_the_mean_frequency_K": 726, "widest_gap_cm-1": 130, "branch_groups": [{"branches": 42, "range_cm-1": [0, 507], "kinetic_energy_percent": {"O": 61, "Mg": 14, "Te": 13, "Mo": 12}}, {"branches": 2, "range_cm-1": [637, 665], "kinetic_energy_percent": {"O": 86}}, {"branches": 6, "range_cm-1": [677, 819], "kinetic_energy_percent": {"O": 89}}, {"branches": 2, "range_cm-1": [908, 960], "kinetic_energy_percent": {"O": 81, "Mo": 18}}, {"branches": 2, "range_cm-1": [970, 986], "kinetic_energy_percent": {"O": 91}}], "zero_point_energy_meV_per_atom": 70.3, "vibrational_free_energy_meV_per_atom": {"50 K": 70, "100 K": 68, "200 K": 59, "298 K": 42, "600 K": -46, "1000 K": -217}, "vibrational_entropy_J_per_K_mol_atoms": {"50 K": 1.5, "100 K": 5.3, "200 K": 13.3, "298 K": 20.1, "600 K": 34.7, "1000 K": 46.7}, "isochoric_heat_capacity_J_per_K_mol_atoms": {"50 K": 3.2, "100 K": 8.2, "200 K": 15.0, "298 K": 18.6, "600 K": 22.8, "1000 K": 24.1}, "isochoric_specific_heat_at_298_K_J_per_g_K": 0.487, "mean_on_site_force_constant_N_per_m": {"Mg": 136, "Mo": 907, "Te": 424, "O": 246}, "rms_displacement_along_one_axis_at_298_K_Å": {"Mg": 0.085, "Mo": 0.082, "Te": 0.072, "O": 0.102}, "rms_displacement_along_one_axis_at_0_K_Å": {"Mg": 0.053, "Mo": 0.036, "Te": 0.033, "O": 0.061}, "rms_displacement_by_axis_at_298_K_Å": {"Mg": {"a": 0.081, "b": 0.086, "c": 0.088}, "Mo": {"a": 0.072, "b": 0.086, "c": 0.086}, "Te": {"a": 0.072, "b": 0.071, "c": 0.075}, "O": {"a": 0.1, "b": 0.099, "c": 0.107}}}, "structure": {"cell": {"a": 5.02, "b": 5.255, "c": 8.816}, "sites": [["Mg", "2a", 0, 0, 0.0317], ["Mo", "2b", 0, 0.5, 0.6889], ["Te", "2b", 0, 0.5, 0.2465], ["O", "4c", 0.1492, 0.2831, 0.5721], ["O", "4c", 0.2233, 0.671, 0.1065], ["O", "4c", 0.2346, 0.1733, 0.2068]], "relaxed_in": "r²SCAN+rVV10", "starting_structure": "a measured one from the Crystallography Open Database"}, "ground_state": {"method": "r²SCAN+rVV10", "program": "dft", "energy_above_hull_meV_per_atom": 11, "magnetic_order": "none"}, "notes_on_the_results": {"notes": ["For the interpolation, each force constant, apart from the dipoles' part, which is summed by Ewald's method, is shared among its pair's periodic images, with weights that fall as the seventh power of their distance, and the shares are then adjusted to meet Born and Huang's conditions of rotational invariance and zero stress. That leaves the modes at the superlattice's own wavevectors as they were calculated.", "Calculated apart, the lowest mode is 16 cm⁻¹ at q = (0, 1/8, 0), where the interpolation gives 17.", "The zone's boundary is listed only where a wave doubles the cell. The softest mode there has 44% of its kinetic energy on Te, 26% on O and 21% on Mo, and moves the atoms mostly along b.", "The displacements are rough, since they rest on long waves that slide layers, chains or molecules past one another.", "The dispersion's lines are in the reciprocal axes of the conventional cell, and run from Γ up to the wave that doubles the primitive cell. A point with * is interpolated, which is least sure for the lowest branches, and can make a real mode imaginary, or an imaginary one real. At ζ = 0 the longitudinal modes have their shift for that direction."]}, "run_times": {"this_property": ["r²SCAN+rVV10 single point, 2 runs (18 atoms): 19 s (64 k-points) and 43 s (144 k-points) on 4 vCPUs (AMD EPYC).", "r²SCAN+rVV10 single point, 143 runs: from 8 s (18 atoms, 64 k-points) to 3.1 min (144 atoms, 18 k-points) on 16 vCPUs, summing to 76 min.", "r²SCAN+rVV10 single point, 56 runs (72 atoms, 16 k-points): 20 to 36 s each on 16 vCPUs (AMD EPYC), summing to 28 min.", "r²SCAN DFPT permittivity and Born charges with their ground state (18 atoms, 48 k-points, further k-points of its own for the field's response): 19 s on 16 vCPUs (AMD EPYC).", "phonopy, phonon spectrum and thermal properties from given force constants (18 atoms): 5 s on 4 vCPUs (AMD EPYC).", "phonopy, phonon spectrum and thermal properties from given force constants (18 atoms): 32 s on 1 vCPU (Intel Xeon).", "phonopy, phonon density of states from given force constants (18 atoms): 8 s on 1 vCPU (Intel Xeon).", "phonopy, phonon dispersion from given force constants (18 atoms): 1 s on 1 vCPU (Intel Xeon).", "Together these used 28 vCPU-hours."]}}